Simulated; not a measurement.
{"formula": "ZrCoRuAl", "space_group": "F-43m", "property": "refractive index and optical absorption", "method": {"name": "r²SCAN by independent particles, moved to HSE06's gap, without excitons, local fields, phonons or spin–orbit coupling", "program": "dft", "known_error": "Our tests don't cover a spectrum that fails its checks."}, "notes": ["HSE06 can open a false gap in a magnetic chalcogenide, pnictide or intermetallic compound of V, Cr, Fe, Co or Ni that is really a metal, or make a real gap far too wide: in one of our tests three times the measured one.", "The remaining notes are on the crystal's structure and ground state.", "r²SCAN puts the magnetic metals Cr, Fe and Co too low in energy beside many of their compounds, so one that has been made can seem unstable, most of all where that element is among its competing phases.", "r²SCAN can choose the wrong magnetic order, or give one to a crystal that really has none."], "caution": "Some of these results are doubtful; see the notes after them.", "values": {"refractive_index_at_589_nm": null, "onset_of_direct_absorption_at_1_per_μm_eV": null}, "structure": {"cell": {"a": 6.148}, "sites": [["Zr", "4a", 0, 0, 0], ["Co", "4c", 0.25, 0.25, 0.25], ["Ru", "4d", 0.75, 0.75, 0.75], ["Al", "4b", 0.5, 0.5, 0.5]], "relaxed_in": "r²SCAN", "starting_structure": "a calculated one from the Open Quantum Materials Database"}, "ground_state": {"method": "r²SCAN", "program": "dft", "energy_above_hull_meV_per_atom": 22, "magnetic_order": "antiferromagnetic", "kind_of_order_is_decided_in_this_method": false}, "notes_on_the_results": {"notes": ["The unshifted direct gap is under 0.15 eV. The dipoles grow as one over that gap, and a shift doesn't shrink them, so the absorption near the edge can be far too high. So none of the figures in these notes is given as a value.", "Optical spectrum by independent particles, in the DFT code with r²SCAN, without excitons, local fields, phonons or spin–orbit coupling. Every transition is moved up by 0.80 eV, which makes the least direct gap 0.90 eV, as in HSE06. The band gap in HSE06 is 0.45 eV, and without phonons nothing is absorbed between the two.", "The transition across r²SCAN's least direct gap is allowed: its Kane energy 2|p|²/m is 2.23 eV, as a mean over polarisations. That is summed over the 2 transitions within about 0.03 eV of the lowest.", "Averaged over polarisations, absorption reaches 1 per μm (10⁴ cm⁻¹) at 0.90 eV, which is 0.45 eV above the band gap of 0.45 eV, and 10 per μm at 0.94 eV. At 589 nm (2.10 eV) it is 83 per μm.", "Up to 8 eV, the mean ε₂, smoothed by 0.1 eV, has peaks of 40 at 2.0 eV and 22 at 4.7 eV.", "With the ions held, the mean permittivity is 35.13 in the static limit, for a long-wave index of 5.93 and a birefringence of 0.009. At 589 nm the mean refractive index is 5.08, with a birefringence of 0.164. That photon's energy lies above the direct gap, so the index there is the real part of a complex one, and can change fast with the wavelength. The mean index doesn't rise from 656 nm to 486, where it is 5.72 and 3.21, so it has no Abbe number.", "Sunlight (AM1.5G) offers 66.8 mA/cm² above the band gap of 0.45 eV, of which a film 500 nm thick on a mirror, with no reflection at its front, absorbs 52.1 by direct transitions. With only the radiative loss of a perfect absorber with that gap, the film's efficiency would be 9.4%.", "The shift exceeds the gap that it corrects, so the strength of the absorption near the edge is uncertain. In a magnet one shift for all transitions is crude, and those within an ion's own shell, which colour many such crystals, are missing. Its magnetic order, with its orbitals, has less symmetry than the given structure, and so adds to any difference between polarisations. Domains, or warmth, would average that part out.", "The remaining notes are on the crystal's structure and ground state.", "The magnetic order is undecided, since the lowest states are too close to rank with confidence. Only some starts reach its moments, and DFT often gives such a metal moments that the real one lacks, so this one's may not be real.", "Calculated moments can open a gap as narrow as this crystal's in one that is really a metal, as r²SCAN's do in TaSe₂, though a real gap may also be wider."]}, "run_times": {"this_property": ["HSE06 single point, 2 runs (8 atoms, 64 k-points, spin-polarised): 13 to 17 s each on 16 vCPUs (AMD EPYC).", "HSE06 single point with band energies, 2 runs (8 atoms, 64 k-points, spin-polarised): 19 s (bands at 1 k-point) and 23 s (bands at 6 k-points) on 16 vCPUs (AMD EPYC).", "r²SCAN single point with independent-particle optics (8 atoms, 2,048 k-points, 104 bands, k·p interpolation between the k-points, spin-polarised): 98 s on 16 vCPUs (AMD EPYC).", "r²SCAN single point with independent-particle optics (8 atoms, 2,048 k-points, 1 k-point for the optics, 40 empty bands, spin-polarised): 61 s on 16 vCPUs (AMD EPYC).", "Together these used 62 vCPU-minutes."]}}